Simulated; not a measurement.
{"formula": "Ti3ZnAl2", "space_group": "Cmmm", "property": "Bader charges", "method": {"name": "r²SCAN, with Bader's analysis of the density", "program": "our DFT code", "known_error": "In our tests on over 100 crystals, our DFT code's and VASP's mean charges of an element differed by 0.01 e in the median, and by about 0.3 e at most, in perchlorates, where our DFT code's match a calculation with all the electrons."}, "notes": ["A Bader charge is not an oxidation state: in a salt it's usually smaller, and in an alloy it also counts how the atoms share the space.", "Our own script averages the atoms' charges, and gives any maximum of the density on a bond between two like atoms of a non-metal or metalloid to those atoms.", "Electrons between the atoms, as in an electride, count as an atom's unless the density has a maximum there.", "The remaining notes are on the crystal's structure and ground state.", "r²SCAN can give a metal moments that are too large, or that the real one lacks, and can choose the wrong order."], "values": {"mean_charges_e": {"Ti": 0.87, "Zn": -1.25, "Al": -0.68}, "mean_basin_volumes_Å3": {"Ti": 12.7, "Zn": 19.9, "Al": 18.9}}, "structure": {"cell": {"a": 3.931, "b": 11.793, "c": 4.136}, "sites": [["Ti", "2a", 0, 0, 0], ["Ti", "4i", 0, 0.3337, 0], ["Zn", "2c", 0.5, 0, 0.5], ["Al", "4j", 0, 0.1645, 0.5]], "relaxed_in": "r²SCAN", "starting_structure": "a calculated one from the Alexandria database"}, "ground_state": {"method": "r²SCAN", "program": "our DFT code", "energy_above_hull_meV_per_atom": 0, "magnetic_order": "antiferromagnetic"}, "run_times": {"this_property": ["Our DFT code, r²SCAN single point with Bader charges (12 atoms, 432 k-points, spin-polarised): 23 s on 16 vCPUs (AMD EPYC)."]}}